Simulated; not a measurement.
{"formula": "Tl3MnSb2Se6", "space_group": "C2/m", "property": "plasma frequency and Fermi velocity", "method": {"name": "r²SCAN+rVV10", "program": "The DFT code and BoltzTraP2 26.3.1", "known_error": "In our tests on 28 metals, its plasma frequencies missed the measured ones by 13% in the median and were mostly too high, most of all in the magnets Fe and FeSn, at 1.7 and 2.6 times the measured."}, "notes": ["BoltzTraP2 interpolated the bands from 1411 irreducible k-points. The sums over the Fermi surface are at 300 K, without spin–orbit coupling. The plasma frequency is Drude's, unscreened. All electrons are taken to have one mean free path λ, which isn't calculated. Correlations that make electrons heavier are left out.", "These are the figures of the magnetic order that is given, and can change much with that order.", "The remaining notes are on the crystal's structure and ground state.", "Without a U, r²SCAN+rVV10 can turn an insulating sulfide or selenide with moments into a metal, as r²SCAN did GaV₄S₈ in our tests, though most such metals had no gap in HSE06 either.", "r²SCAN+rVV10 can give a metal moments that are too large, or that the real one lacks, and can choose the wrong order."], "values": {"plasma_frequency_eV": 1.91, "rms_fermi_velocity_1e5_m_per_s": 3.1, "resistivity_times_mean_free_path_1e-16_ohm_m2": 44.9, "lowest_plasma_frequency_eV": 1.87, "highest_plasma_frequency_eV": 2.0, "resistivity_times_mean_free_path_along_best_axis_1e-16_ohm_m2": 41.7, "resistivity_times_mean_free_path_along_worst_axis_1e-16_ohm_m2": 46.9, "spin_polarisation_of_current_percent": 88}, "structure": {"cell": {"a": 7.044, "b": 12.178, "c": 7.753, "beta": 107.69}, "sites": [["Tl", "2a", 0, 0, 0], ["Tl", "4g", 0, 0.3283, 0], ["Mn", "2d", 0, 0.5, 0.5], ["Sb", "4h", 0, 0.1658, 0.5], ["Se", "4i", 0.2538, 0, 0.7101], ["Se", "8j", 0.2261, 0.3422, 0.7064]], "relaxed_in": "r²SCAN+rVV10", "starting_structure": "a calculated one from the Alexandria database"}, "ground_state": {"method": "r²SCAN+rVV10", "program": "dft", "energy_above_hull_meV_per_atom": 15, "magnetic_order": "ferromagnetic"}, "notes_on_the_results": {"notes": ["The plasma frequency is 2.00 eV at 11° from c and 1.87 across that direction, with a root mean square of 1.91.", "The resistivity times λ is 41.7 × 10⁻¹⁶ Ω m² at 10° from [10−1], 46.3 at 16° from [101] and 46.9 along b, with a harmonic mean of 44.9.", "The mean plasma frequency is 1.85 eV for the majority spin and 0.48 eV for the minority spin, which add in squares. In these sums the two spins have 0.36 and 0.03 states per eV and atom, with root-mean-square velocities of 3.12 and 2.81 × 10⁵ m/s. With one relaxation time, the current's spin polarisation is 88%, in favour of the majority spin.", "The remaining notes are on the crystal's structure and ground state.", "The ground state's Fermi level lies about 0.4 eV below a gap of about 0.5 eV, with 1 hole between them for every 12 atoms."]}, "run_times": {"this_property": ["r²SCAN+rVV10 single point with band energies, 8 runs (12 atoms, 294 k-points, spin-polarised): from 48 s (bands at 77 k-points) to 4.6 min (bands at 705 k-points) on 16 vCPUs, summing to 12 min.", "BoltzTraP2, band interpolation and Boltzmann transport, 4 runs (12 atoms, 8 bands): from 4 s (77 irreducible k-points) to 11 s (1,411 irreducible k-points) on 4 vCPUs (AMD EPYC), summing to 23 s.", "Together these used 3.3 vCPU-hours."]}}